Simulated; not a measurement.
{"formula": "GaN", "space_group": "P6_3mc", "property": "phonon spectrum", "method": {"name": "harmonic phonons by finite displacements in r²SCAN", "program": "The DFT code for the forces and phonopy 4.13 for the interpolation, with our own scripts for the force constants and sums", "known_error": "In our tests of r²SCAN on insulators without moments, the highest optical frequency at Γ, without any longitudinal shift, was typically 1.3% from the measured one (91 crystals) and the entropy at 298 K 1.2% (62), with nine in ten within about 6 and 4%, but one soft polar mode was 30% too low."}, "notes": ["The force constants are from frozen waves at 8 distinct wavevectors, on a superlattice that is at least 10 Å across.", "The LO–TO splitting is from Born charges and ε∞ found by perturbation theory with r²SCAN.", "The optical frequencies at Γ are without the shift of the longitudinal modes.", "The sums over the modes are given whether or not the crystal survives to each temperature, and leave out anharmonicity and thermal expansion.", "An instability between the calculated wavevectors could be missed, as could a weak one to a uniform strain.", "The Debye temperature is that of a Debye spectrum with the same mean frequency, and can lie far from the usual one, which rests on the sound waves.", "The dispersion's lines are in the reciprocal axes of the conventional cell, and run from Γ up to the wave that doubles the primitive cell. A point with * is interpolated, which is least sure for the lowest branches, and can make a real mode imaginary. At ζ = 0 the longitudinal modes have their shift for that direction.", "The remaining notes are on the crystal's structure and ground state.", "The gap in r²SCAN is typically 20 to 30% too narrow, by our tests."], "values": {"has_imaginary_modes": false, "highest_frequency_cm-1": 739, "optical_frequencies_at_gamma_cm-1": [143, 143, 335, 530, 554, 554, 564, 564, 696], "highest_longitudinal_frequency_at_gamma_cm-1": 739, "frequencies_at_zone_boundary_cm-1": {"A": [108, 108, 108, 108, 237, 237, 558, 558, 558, 558, 716, 716], "M": [139, 185, 196, 237, 308, 317, 573, 586, 608, 642, 678, 698], "L": [171, 171, 176, 176, 341, 341, 592, 592, 603, 603, 691, 691]}, "dispersion_cm-1": {"(ζ, 0, 0)": {"ζ = 0": [0, 0, 0, 143, 143, 335, 530, 554, 564, 564, 696, 739], "ζ = 1/8*": [59, 68, 112, 155, 177, 324, 535, 561, 574, 588, 692, 735], "ζ = 1/4*": [114, 115, 177, 208, 234, 303, 550, 573, 593, 630, 682, 723], "ζ = 3/8*": [134, 162, 192, 248, 277, 309, 572, 575, 605, 647, 676, 707], "ζ = 1/2": [139, 185, 196, 237, 308, 317, 573, 586, 608, 642, 678, 698]}, "(ζ, ζ, 0)": {"ζ = 0": [0, 0, 0, 143, 143, 335, 530, 554, 564, 564, 696, 739], "ζ = 1/6": [131, 140, 195, 224, 239, 298, 557, 584, 602, 637, 678, 717], "ζ = 1/4*": [180, 188, 230, 236, 276, 299, 585, 609, 629, 636, 670, 698], "ζ = 1/3": [212, 212, 218, 257, 284, 284, 611, 611, 645, 650, 650, 687], "ζ = 1/2": [139, 185, 196, 237, 308, 317, 573, 586, 608, 642, 678, 698]}, "(0, 0, ζ)": {"ζ = 0": [0, 0, 0, 143, 143, 335, 554, 554, 564, 564, 696, 733], "ζ = 1/8*": [32, 32, 65, 141, 141, 329, 554, 554, 563, 563, 698, 732], "ζ = 1/4*": [61, 61, 128, 135, 135, 310, 555, 555, 562, 562, 702, 728], "ζ = 3/8*": [87, 87, 124, 124, 186, 278, 556, 556, 560, 560, 709, 723], "ζ = 1/2": [108, 108, 108, 108, 237, 237, 558, 558, 558, 558, 716, 716]}}, "density_of_states": {"bin_width_cm-1": 40, "percent_of_modes": [0, 1, 2, 9, 14, 9, 3, 9, 3, 0, 0, 0, 0, 1, 18, 12, 5, 13, 1]}, "mean_frequency_cm-1": 421, "mean_frequency_by_element_cm-1": {"Ga": 243, "N": 600}, "debye_temperature_of_the_mean_frequency_K": 808, "widest_gap_cm-1": 188, "branch_groups": [{"branches": 6, "range_cm-1": [0, 342], "kinetic_energy_percent": {"Ga": 93}}, {"branches": 6, "range_cm-1": [530, 739], "kinetic_energy_percent": {"N": 93}}], "zero_point_energy_meV_per_atom": 78.4, "vibrational_free_energy_meV_per_atom": {"50 K": 78, "100 K": 77, "200 K": 71, "298 K": 57, "600 K": -16, "1000 K": -168}, "vibrational_entropy_J_per_K_mol_atoms": {"50 K": 0.6, "100 K": 3.2, "200 K": 9.8, "298 K": 15.9, "600 K": 30.2, "1000 K": 42.1}, "isochoric_heat_capacity_J_per_K_mol_atoms": {"50 K": 1.8, "100 K": 6.4, "200 K": 13.1, "298 K": 17.5, "600 K": 22.5, "1000 K": 24.0}, "isochoric_specific_heat_at_298_K_J_per_g_K": 0.417, "mean_on_site_force_constant_N_per_m": {"Ga": 303, "N": 310}, "rms_displacement_along_one_axis_at_298_K_Å": {"Ga": 0.058, "N": 0.061}, "rms_displacement_along_one_axis_at_0_K_Å": {"Ga": 0.035, "N": 0.048}, "rms_displacement_by_axis_at_298_K_Å": {"Ga": {"c": 0.059, "perpendicular to c": 0.057}, "N": {"c": 0.062, "perpendicular to c": 0.061}}}, "measured": ["The measured heat capacity is 17.58 J/(K·mol of atoms), at 300 K (quoted by Adachi, Properties of Semiconductor Alloys, 2009).", "The measured standard entropy is 18.2 ± 1.5 J/(K·mol of atoms), at 298 K, by low-temperature heat-capacity calorimetry (quoted by Davydov and Anderson, III-V Nitride Materials and Processes III, 1998).", "The measured highest zone-centre phonon that isn't an LO mode is 692 cm⁻¹, a silent mode, inactive in Raman and infrared spectra, at 300 K, by inelastic x-ray scattering, on a single crystal (Ruf et al., Physical Review Letters, 2001).", "A measured heat capacity is at constant pressure, and so tends to lie above one at constant volume. It also includes any share of the spins and of the conduction electrons.", "A measured entropy includes any share of the spins and of the conduction electrons, and what expansion adds, which a value at a fixed volume leaves out.", "A measured frequency includes anharmonicity, which a harmonic one leaves out, and a mode that the measurement doesn't see can lie higher.", "Measured: Debye temperature 600 K (wurtzite).", "Measured: heat capacity 36 J/(mol K).", "Measured: heat capacity 35.16 J/(mol K) (300 K, handbook value).", "Measured: standard entropy 36.4 J/(mol K) (give or take 1.5, at 298 K, by low-temperature heat-capacity calorimetry).", "Measured: standard entropy 36.5 J/(mol K) (powder, 298 K, heat-capacity calorimetry).", "Measured: zone-centre LO phonon 744 cm⁻¹ (wurtzite, single crystal, A1).", "Measured: zone-centre LO phonon 92 meV (approximate).", "Measured: zone-centre LO phonon 743 cm⁻¹ (wurtzite, E1)."], "structure": {"cell": {"a": 3.183, "c": 5.183}, "sites": [["Ga", "2b", "1/3", "2/3", 0], ["N", "2b", "1/3", "2/3", 0.3769]], "relaxed_in": "r²SCAN", "starting_structure": "a calculated one from the Materials Project"}, "ground_state": {"method": "r²SCAN", "program": "dft", "energy_above_hull_meV_per_atom": 0, "magnetic_order": "none"}, "notes_on_the_results": {"notes": ["The zone's boundary is listed only where a wave doubles the cell. The softest mode there has 86% of its kinetic energy on Ga and 14% on N, and moves the atoms mostly perpendicular to c. Ga moves furthest."]}, "run_times": {"this_property": ["r²SCAN single point, 15 runs: from 3 s (4 atoms, 648 k-points) to 36 s (8 atoms, 324 k-points) on 4 vCPUs (Intel Xeon), summing to 5.8 min.", "r²SCAN single point, 9 runs: from 9 s (12 atoms, 6×6×6 k-mesh) to 50 s (24 atoms, 108 k-points) on 16 vCPUs (Intel Xeon), summing to 4.1 min.", "r²SCAN DFPT permittivity and Born charges with their ground state (4 atoms, 486 k-points, 600-point k-mesh for the field's response in a reduced basis): 54 s on 4 vCPUs (Intel Xeon).", "phonopy, phonon spectrum and thermal properties from given force constants (4 atoms): 2 s on 4 vCPUs (AMD EPYC).", "phonopy, phonon density of states from given force constants (4 atoms): 2 s on 4 vCPUs (Intel Xeon).", "phonopy, phonon dispersion from given force constants (4 atoms): 1 s on 4 vCPUs (AMD EPYC).", "Together these used 93 vCPU-minutes."]}}